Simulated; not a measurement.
{"formula": "Ta2CuAu", "space_group": "Pmm2", "property": "Mössbauer parameters", "of": {"nucleus": "197Au"}, "method": {"name": "r²SCAN", "program": "dft", "known_error": "Those of linear gold(I) were 11 to 38% too small, and those of square-planar gold(III) up to 1.9 mm/s off, most of all where the measured one is near zero."}, "notes": ["Spin–orbit coupling is left out, which can move the gradients at and beside Ta and Au. In our tests it moved some heavy elements' by next to nothing, and Bi's in Bi₂Se₃ by over half.", "The line was fitted to shifts from −1.47 to +2.45 mm/s, so one outside that range may be further off."], "structure": {"cell": {"a": 3.045, "b": 3.613, "c": 5.921}, "sites": [["Ta", "1a", 0, 0, 0], ["Ta", "1d", 0.5, 0.5, 0.2691], ["Cu", "1a", 0, 0, 0.5037], ["Au", "1d", 0.5, 0.5, 0.7352]], "relaxed_in": "r²SCAN", "starting_structure": "a calculated one from the Alexandria database"}, "values": {"sites": {"Au": {"isomer_shift_mm_per_s": null, "quadrupole_splitting_mm_per_s": 1.01, "Vzz_1e21_V_per_m2": 9.38, "asymmetry": 0.29, "Vzz_axis": "along a (towards a neighbouring Au)"}}}, "ground_state": {"method": "r²SCAN", "program": "dft", "energy_above_hull_meV_per_atom": 78, "magnetic_order": "none"}, "notes_on_the_results": {"notes": ["The parameters are for atoms at rest. Velocities are for the γ ray of 77.3 keV. The splitting has the sign of eQVzz, for the ground level's tabulated quadrupole moment Q of +547 mb (Stone, IAEA, INDC(NDS)-0833, 2021).", "At Au the isomer shift comes out as +4.07 mm/s.", "By Löwdin's projections in the DFT code, Au's d orbitals hold 9.53 electrons, and dxy + dx²−y² − (dxz + dyz)/2 − dz² is −0.06, with z along the axis of Vzz. These counts move charge from anions to cations, so they compare only between sites with like neighbours, and to about 0.03 electron. A positive imbalance makes Vzz more positive, but uneven p orbitals, which aren't counted, often outweigh it.", "The isomer shift is against a source in Pt, from the density at the nucleus by a straight line that is fitted to the measured shifts of 12 sites. It misses those by nearly a fifth of their range, so the shift isn't given as a value."]}, "run_times": {"this_property": ["r²SCAN single point with electric field gradients (4 atoms, 14,872 k-points): 71 s on 16 vCPUs (Intel Xeon).", "r²SCAN single point with electric field gradients on a coarser k-mesh as a check (4 atoms, 6,000 k-points): 5.6 min on 4 vCPUs (Intel Xeon).", "r²SCAN single point (4 atoms, 3,120 k-points): 46 s on 4 vCPUs (Intel Xeon).", "Together these used 45 vCPU-minutes."]}}